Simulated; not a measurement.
{"material": "NiAl(110) on TaSi₂(10−11) (C40 structure)", "family": "metal films on silicides and a germanide", "design": {"metal": "NiAl(110)", "substrate": "TaSi2(10-11)"}, "interface": "NiAl(110) on TaSi₂(10−11) (C40 structure)", "metal_structure": "caesium chloride", "model": "A clean film on a clean face, at 0 K. It is strained to a common cell with at least six of its atoms to a layer, and never to a smaller one or a multiple of that, even where the two lattices match, so it usually meets the face at many different sites. The work of adhesion is the work to part them, or twice the metal's surface energy if that is less. The contact angle follows from it by the Young–Dupré equation.", "method": "r²SCAN+rVV10 with PAW at 450 eV, in the DFT code. The learned potential PET-MAD searched for the face's reconstruction and the film's placing, and DFT relaxed the lowest that it found, with the ceramic's lower half held and the film's outer layers rigid. There is no dipole correction. Each material's crystal and surface energy, and an insulator's band edges, were calculated once beforehand, and aren't among this design's timed runs.", "check_against_measurements": {"summary": "No measurement of wetting was found for these crystals, so the values are unchecked. On insulating oxides and halides, the same method's changes were 0.73 J/m² off, against 0.84 for predicting none.", "properties": {}}, "warnings": ["The film is perfectly ordered, and none of its elements is let gather at a face. Its contact angle is only formal."], "caution": "Some of these results are doubtful; see the notes after them.", "work_of_adhesion_J_per_m2": 3.0, "work_to_part_J_per_m2": 3.0, "work_to_part_before_sides_relax_J_per_m2": 4.12, "work_to_part_by_PET_MAD_J_per_m2": 2.59, "given_back_as_sides_relax_J_per_m2": {"film": 0.85, "ceramic": 0.27}, "contact_angle_degrees": 60, "metal_surface_energy_J_per_m2": 2.0, "ceramic_surface_energy_mean_of_both_faces_J_per_m2": 2.44, "first_layer_above_highest_ceramic_atom_angstrom": 1.48, "first_layer_to_nearest_ceramic_atom": {"Al–Si": {"least_angstrom": 2.41, "mean_angstrom": 2.55, "film_atoms": 10, "film_atoms_near_the_least": 10, "near_means_within_angstrom": 0.35}, "Al–Ta": {"least_angstrom": 2.65, "mean_angstrom": 2.94, "film_atoms": 10, "film_atoms_near_the_least": 6, "near_means_within_angstrom": 0.35}, "Ni–Si": {"least_angstrom": 2.2, "mean_angstrom": 2.47, "film_atoms": 10, "film_atoms_near_the_least": 8, "near_means_within_angstrom": 0.35}, "Ni–Ta": {"least_angstrom": 2.52, "mean_angstrom": 2.82, "film_atoms": 10, "film_atoms_near_the_least": 6, "near_means_within_angstrom": 0.35}}, "in_the_top_angstrom_of_a_cell_of_the_bare_face": "2 Si and 1 Ta", "area_angstrom2": 110.8, "film_principal_strains": [0.0036, -0.0439], "angle_as_laid_between_film_shortest_in_plane_bond_and_face_shortest_repeat_degrees": 0.0, "k_mesh": [5, 1, 1], "crystals": ["TaSi₂ is indexed in P6422, with a = 4.767 Å, c = 6.556 Å, as DFT relaxed it. It started from the Crystallography Open Database's entry 1532207, which PET-MAD relaxed first.", "NiAl is indexed in Pm-3m, with a = 2.857 Å, as DFT relaxed it. It started from the Crystallography Open Database's entry 9008802, which PET-MAD relaxed first."], "structure_relaxed_by_PET_MAD": {"cell_angstrom": [[-1.402, 4.556, 0.0], [-21.513, -9.112, 0.0], [0.0, 0.0, 28.628]], "elements": ["Si", "Si", "Si", "Si", "Si", "Si", "Si", "Si", "Si", "Si", "Si", "Si", "Ta", "Ta", "Ta", "Ta", "Ta", "Ta", "Ta", "Ta", "Ta", "Si", "Si", "Si", "Si", "Si", "Si", "Si", "Si", "Si", "Si", "Si", "Si", "Si", "Si", "Si", "Si", "Si", "Si", "Ta", "Ta", "Ta", "Ta", "Ta", "Ta", "Ta", "Ta", "Ta", "Si", "Si", "Si", "Si", "Si", "Si", "Si", "Si", "Si", "Si", "Si", "Si", "Si", "Si", "Si", "Si", "Si", "Si", "Ta", "Ta", "Ta", "Ta", "Ta", "Ta", "Ta", "Ta", "Ta", "Si", "Si", "Si", "Si", "Si", "Si", "Al", "Al", "Al", "Al", "Al", "Al", "Al", "Al", "Al", "Al", "Ni", "Ni", "Ni", "Ni", "Ni", "Ni", "Ni", "Ni", "Ni", "Ni", "Al", "Al", "Al", "Al", "Al", "Al", "Al", "Al", "Al", "Al", "Ni", "Ni", "Ni", "Ni", "Ni", "Ni", "Ni", "Ni", "Ni", "Ni", "Al", "Al", "Al", "Al", "Al", "Al", "Al", "Al", "Al", "Al", "Ni", "Ni", "Ni", "Ni", "Ni", "Ni", "Ni", "Ni", "Ni", "Ni", "Al", "Al", "Al", "Al", "Al", "Al", "Al", "Al", "Al", "Al", "Ni", "Ni", "Ni", "Ni", "Ni", "Ni", "Ni", "Ni", "Ni", "Ni"], "positions_angstrom": [[-15.969, -3.622, 5.619], [-1.16, 0.934, 5.619], [-9.265, 0.934, 5.619], [-17.905, -4.965, 5.5], [-3.096, -0.409, 5.5], [-11.201, -0.409, 5.5], [-21.239, -3.959, 6.242], [-6.43, 0.596, 6.242], [-13.134, -3.959, 6.242], [-17.272, -6.675, 6.922], [-3.865, 2.437, 6.922], [-10.568, -2.119, 6.922], [-14.891, -5.803, 6.799], [-1.483, 3.309, 6.799], [-8.187, -1.247, 6.799], [-19.757, -6.047, 7.307], [-4.948, -1.491, 7.307], [-13.053, -1.491, 7.307], [-17.306, -4.055, 8.021], [-2.497, 0.501, 8.021], [-10.603, 0.501, 8.021], [-21.528, -7.872, 7.916], [-8.12, 1.24, 7.916], [-14.824, -3.316, 7.916], [-19.85, -3.614, 8.404], [-5.041, 0.942, 8.404], [-11.745, -3.614, 8.404], [-21.596, -5.336, 9.058], [-6.787, -0.78, 9.058], [-13.491, -5.336, 9.058], [-15.918, -6.053, 9.158], [-2.51, 3.059, 9.158], [-9.214, -1.497, 9.158], [-18.363, -5.642, 9.733], [-3.554, -1.086, 9.733], [-11.66, -1.086, 9.733], [-15.906, -3.706, 10.234], [-1.097, 0.849, 10.234], [-9.203, 0.849, 10.234], [-20.142, -7.443, 10.262], [-6.734, 1.668, 10.262], [-13.438, -2.887, 10.262], [-18.399, -3.153, 10.89], [-3.578, 1.395, 10.844], [-10.263, -3.164, 10.865], [-14.522, -5.707, 11.46], [-1.132, 3.412, 11.442], [-7.811, -1.178, 11.426], [-20.145, -4.985, 11.469], [-5.292, -0.434, 11.422], [-11.995, -4.998, 11.434], [-17.054, -5.217, 12.009], [-2.232, -0.657, 11.995], [-10.299, -0.672, 11.987], [-18.88, -6.969, 12.546], [-5.351, 2.143, 12.508], [-12.067, -2.404, 12.536], [-21.303, -7.695, 12.584], [-7.787, 1.382, 12.578], [-14.545, -3.159, 12.63], [-16.99, -2.748, 13.275], [-2.263, 1.819, 13.17], [-8.786, -2.751, 13.276], [-21.272, -5.336, 13.779], [-6.364, -0.807, 13.572], [-13.06, -5.231, 13.667], [-18.857, -4.508, 13.827], [-3.98, -0.01, 13.843], [-10.633, -4.523, 13.781], [-15.617, -4.788, 14.402], [-0.821, -0.204, 14.355], [-8.772, -0.218, 14.365], [-20.015, -7.4, 14.825], [-6.336, 1.73, 14.725], [-12.996, -2.85, 14.85], [-17.609, -6.563, 14.769], [-3.913, 2.482, 15.06], [-10.584, -1.963, 14.796], [-15.4, -2.122, 15.2], [-1.076, 2.172, 15.23], [-7.481, -2.423, 15.39], [-7.214, 1.017, 17.146], [-5.592, 3.241, 17.001], [-10.27, 3.277, 17.059], [-13.741, -1.186, 17.018], [-12.078, 1.0, 16.878], [-15.382, -3.555, 17.164], [-19.579, -3.551, 16.862], [-18.568, -0.868, 16.985], [-21.684, -5.23, 16.724], [-25.195, -3.964, 16.841], [-7.554, 3.906, 15.792], [-4.634, 1.044, 16.869], [-9.656, 0.919, 17.15], [-14.427, 1.05, 17.304], [-11.347, -1.244, 16.87], [-16.154, -1.226, 17.162], [-20.871, -1.453, 17.084], [-17.336, -3.06, 15.766], [-22.894, -3.221, 17.033], [-24.033, -6.11, 16.903], [-8.695, 2.186, 19.078], [-6.987, 4.391, 19.029], [-10.458, -0.175, 19.093], [-15.279, -0.136, 19.162], [-13.531, 2.199, 19.111], [-17.046, -2.474, 19.032], [-21.883, -2.371, 19.078], [-18.716, -4.692, 19.12], [-23.569, -4.713, 19.003], [-25.306, -6.985, 18.982], [-6.224, 2.117, 19.129], [-26.093, -4.734, 19.001], [-8.034, -0.099, 19.115], [-12.853, -0.098, 19.086], [-11.118, 2.11, 19.03], [-14.592, -2.392, 19.118], [-19.438, -2.398, 19.085], [-17.68, -0.192, 19.153], [-21.097, -4.611, 19.015], [-24.306, -2.446, 19.083], [-7.121, 1.005, 21.107], [-5.39, 3.283, 21.107], [-10.253, 3.283, 21.107], [-13.715, -1.273, 21.107], [-11.984, 1.005, 21.107], [-15.446, -3.551, 21.107], [-20.309, -3.551, 21.107], [-18.578, -1.273, 21.107], [-22.04, -5.829, 21.107], [-25.172, -3.551, 21.107], [-7.822, 3.283, 21.107], [-4.69, 1.005, 21.107], [-9.553, 1.005, 21.107], [-14.416, 1.005, 21.107], [-11.284, -1.273, 21.107], [-16.147, -1.273, 21.107], [-21.01, -1.273, 21.107], [-17.877, -3.551, 21.107], [-22.741, -3.551, 21.107], [-24.471, -5.828, 21.107], [-8.687, 2.144, 23.128], [-6.956, 4.422, 23.128], [-10.418, -0.134, 23.128], [-15.281, -0.134, 23.128], [-13.55, 2.144, 23.128], [-17.012, -2.412, 23.128], [-21.875, -2.412, 23.128], [-18.743, -4.69, 23.128], [-23.606, -4.69, 23.128], [-25.337, -6.968, 23.128], [-6.256, 2.144, 23.128], [-26.038, -4.69, 23.128], [-7.986, -0.134, 23.128], [-12.85, -0.134, 23.128], [-11.119, 2.144, 23.128], [-14.58, -2.412, 23.128], [-19.444, -2.412, 23.128], [-17.713, -0.134, 23.128], [-21.174, -4.69, 23.128], [-24.307, -2.412, 23.128]]}, "structure_relaxed_by_DFT": {"cell_angstrom": [[-1.402, 4.556, 0.0], [-21.513, -9.112, 0.0], [0.0, 0.0, 28.628]], "elements": ["Si", "Si", "Si", "Si", "Si", "Si", "Si", "Si", "Si", "Si", "Si", "Si", "Ta", "Ta", "Ta", "Ta", "Ta", "Ta", "Ta", "Ta", "Ta", "Si", "Si", "Si", "Si", "Si", "Si", "Si", "Si", "Si", "Si", "Si", "Si", "Si", "Si", "Si", "Si", "Si", "Si", "Ta", "Ta", "Ta", "Ta", "Ta", "Ta", "Ta", "Ta", "Ta", "Si", "Si", "Si", "Si", "Si", "Si", "Si", "Si", "Si", "Si", "Si", "Si", "Si", "Si", "Si", "Si", "Si", "Si", "Ta", "Ta", "Ta", "Ta", "Ta", "Ta", "Ta", "Ta", "Ta", "Si", "Si", "Si", "Si", "Si", "Si", "Al", "Al", "Al", "Al", "Al", "Al", "Al", "Al", "Al", "Al", "Ni", "Ni", "Ni", "Ni", "Ni", "Ni", "Ni", "Ni", "Ni", "Ni", "Al", "Al", "Al", "Al", "Al", "Al", "Al", "Al", "Al", "Al", "Ni", "Ni", "Ni", "Ni", "Ni", "Ni", "Ni", "Ni", "Ni", "Ni", "Al", "Al", "Al", "Al", "Al", "Al", "Al", "Al", "Al", "Al", "Ni", "Ni", "Ni", "Ni", "Ni", "Ni", "Ni", "Ni", "Ni", "Ni", "Al", "Al", "Al", "Al", "Al", "Al", "Al", "Al", "Al", "Al", "Ni", "Ni", "Ni", "Ni", "Ni", "Ni", "Ni", "Ni", "Ni", "Ni"], "positions_angstrom": [[-15.969, -3.622, 5.619], [-1.16, 0.934, 5.619], [-9.265, 0.934, 5.619], [-17.905, -4.965, 5.5], [-3.096, -0.409, 5.5], [-11.201, -0.409, 5.5], [-21.239, -3.959, 6.242], [-6.43, 0.596, 6.242], [-13.134, -3.959, 6.242], [-17.272, -6.675, 6.922], [-3.865, 2.437, 6.922], [-10.568, -2.119, 6.922], [-14.891, -5.803, 6.799], [-1.483, 3.309, 6.799], [-8.187, -1.247, 6.799], [-19.757, -6.047, 7.307], [-4.948, -1.491, 7.307], [-13.053, -1.491, 7.307], [-17.306, -4.055, 8.021], [-2.497, 0.501, 8.021], [-10.603, 0.501, 8.021], [-21.528, -7.872, 7.916], [-8.12, 1.24, 7.916], [-14.824, -3.316, 7.916], [-19.85, -3.614, 8.404], [-5.041, 0.942, 8.404], [-11.745, -3.614, 8.404], [-21.596, -5.336, 9.058], [-6.787, -0.78, 9.058], [-13.491, -5.336, 9.058], [-15.918, -6.053, 9.158], [-2.51, 3.059, 9.158], [-9.214, -1.497, 9.158], [-18.363, -5.642, 9.733], [-3.554, -1.086, 9.733], [-11.66, -1.086, 9.733], [-15.906, -3.706, 10.234], [-1.097, 0.849, 10.234], [-9.203, 0.849, 10.234], [-20.142, -7.443, 10.262], [-6.734, 1.668, 10.262], [-13.438, -2.887, 10.262], [-18.388, -3.147, 10.897], [-3.571, 1.398, 10.843], [-10.26, -3.156, 10.863], [-14.526, -5.722, 11.492], [-1.129, 3.396, 11.463], [-7.813, -1.195, 11.457], [-20.14, -4.979, 11.477], [-5.297, -0.431, 11.441], [-11.996, -4.992, 11.455], [-17.051, -5.222, 12.035], [-2.232, -0.658, 11.989], [-10.304, -0.669, 11.981], [-18.848, -6.958, 12.544], [-5.351, 2.168, 12.513], [-12.057, -2.391, 12.548], [-21.288, -7.722, 12.589], [-7.791, 1.374, 12.601], [-14.521, -3.18, 12.644], [-16.972, -2.778, 13.298], [-2.246, 1.811, 13.224], [-8.791, -2.76, 13.317], [-21.251, -5.366, 13.798], [-6.351, -0.83, 13.624], [-13.031, -5.256, 13.701], [-18.857, -4.518, 13.884], [-3.963, 0.012, 13.859], [-10.611, -4.517, 13.799], [-15.568, -4.803, 14.423], [-0.775, -0.217, 14.392], [-8.76, -0.219, 14.411], [-19.971, -7.431, 14.831], [-6.31, 1.708, 14.746], [-12.973, -2.875, 14.89], [-17.608, -6.554, 14.817], [-3.903, 2.491, 15.06], [-10.585, -1.976, 14.813], [-15.372, -2.128, 15.229], [-1.036, 2.168, 15.267], [-7.462, -2.432, 15.412], [-7.21, 1.031, 17.149], [-5.544, 3.226, 17.009], [-10.25, 3.263, 17.087], [-13.728, -1.177, 17.032], [-12.067, 0.986, 16.895], [-15.36, -3.539, 17.181], [-19.556, -3.544, 16.892], [-18.564, -0.826, 16.992], [-21.722, -5.282, 16.848], [-25.176, -3.96, 16.845], [-7.542, 3.874, 15.846], [-4.614, 1.026, 16.876], [-9.662, 0.905, 17.153], [-14.406, 1.071, 17.333], [-11.323, -1.257, 16.872], [-16.154, -1.22, 17.163], [-20.857, -1.438, 17.05], [-17.31, -3.06, 15.731], [-22.84, -3.231, 17.049], [-24.07, -6.127, 16.923], [-8.688, 2.189, 19.08], [-6.974, 4.388, 19.007], [-10.453, -0.18, 19.09], [-15.27, -0.136, 19.16], [-13.514, 2.212, 19.114], [-17.044, -2.475, 19.022], [-21.87, -2.34, 19.068], [-18.711, -4.676, 19.116], [-23.558, -4.708, 19.001], [-25.291, -6.991, 18.975], [-6.213, 2.115, 19.152], [-26.074, -4.74, 19.009], [-8.024, -0.088, 19.135], [-12.85, -0.092, 19.104], [-11.102, 2.102, 19.045], [-14.589, -2.386, 19.131], [-19.436, -2.379, 19.09], [-17.669, -0.193, 19.16], [-21.093, -4.58, 19.054], [-24.282, -2.439, 19.074], [-7.111, 1.013, 21.11], [-5.38, 3.291, 21.11], [-10.243, 3.291, 21.11], [-13.705, -1.265, 21.11], [-11.974, 1.013, 21.11], [-15.436, -3.542, 21.11], [-20.299, -3.542, 21.11], [-18.568, -1.265, 21.11], [-22.03, -5.82, 21.11], [-25.162, -3.542, 21.11], [-7.812, 3.291, 21.11], [-4.679, 1.013, 21.11], [-9.542, 1.013, 21.11], [-14.406, 1.013, 21.11], [-11.273, -1.265, 21.11], [-16.136, -1.265, 21.11], [-21.0, -1.265, 21.11], [-17.867, -3.542, 21.11], [-22.73, -3.542, 21.11], [-24.461, -5.82, 21.11], [-8.677, 2.152, 23.13], [-6.946, 4.43, 23.13], [-10.408, -0.126, 23.13], [-15.271, -0.126, 23.13], [-13.54, 2.152, 23.13], [-17.002, -2.404, 23.13], [-21.865, -2.404, 23.13], [-18.732, -4.682, 23.13], [-23.596, -4.682, 23.13], [-25.326, -6.959, 23.13], [-6.245, 2.152, 23.13], [-26.027, -4.682, 23.13], [-7.976, -0.126, 23.13], [-12.839, -0.126, 23.13], [-11.108, 2.152, 23.13], [-14.57, -2.404, 23.13], [-19.433, -2.404, 23.13], [-17.702, -0.126, 23.13], [-21.164, -4.682, 23.13], [-24.296, -2.404, 23.13]]}, "notes_on_the_results": {"warnings": ["The first layer has been pulled out of shape. For 2 of its 10 Ni, the nearest atom of the film's other layers is 3.25 to 3.35 Å away, against 2.48 Å as it was laid. Parting the film just behind that layer wasn't calculated.", "In every placing that PET-MAD tried, some atom left its layer, so this interface is not abrupt."]}, "run_times": ["search of a film's placings with PET-MAD (161 atoms): 188 s on 16 vCPUs (AMD EPYC).", "r²SCAN+rVV10 relaxation of a slab, 5 runs (80 to 161 atoms): 53 to 704 s each on 16 vCPUs (AMD EPYC)."]}